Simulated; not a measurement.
{"formula": "Ba4ZnAl3", "space_group": "Pmm2", "property": "magnetic ground state among collinear orders", "method": {"name": "r²SCAN", "program": "dft", "known_error": "On metals with no moment on V to Ni or in an f shell in our tests, it told rightly whether a magnet has a net moment or is an antiferromagnet in 4 of 7, gave moments to 7 of 18 that have no magnetic order, and made weak magnets' moments several times too large. Its competing phases and elements may have used any of our builds. Put on one zero, their energies agreed within 0.13 meV per atom in nine of ten, but about one magnetic run in fifty ended in another state."}, "notes": ["The moments are spins alone, and a site's is that within a sphere whose radius is about 0.4 of its atom's shortest bond.", "A label such as Ba1 counts that element's sites, in the structure's order."], "caution": "Some of these results are doubtful; see the notes after them.", "values": {"magnetic_order": "ferromagnetic", "kind_of_order_is_decided_in_this_method": true, "net_moment_μB_per_formula_unit": 1.25, "magnetisation_T": 0.049, "site_moments_μB": {"Ba1": 0.07, "Ba2": 0.05, "Ba3": 0.06, "Ba4": 0.07, "Al3": 0.04}, "spin_polarisation_at_fermi_level_percent": -3, "list_of_orders": [{"order": "parallel spins", "energy_meV_per_magnetic_atom": 0}, {"order": "no moments", "energy_meV_per_magnetic_atom": 6.1}]}, "structure": {"cell": {"a": 4.713, "b": 5.463, "c": 11.468}, "sites": [["Ba", "1a", 0, 0, 0], ["Ba", "1b", 0, 0.5, 0.4882], ["Ba", "1c", 0.5, 0, 0.6989], ["Ba", "1d", 0.5, 0.5, 0.1984], ["Zn", "1a", 0, 0, 0.3055], ["Al", "1b", 0, 0.5, 0.7982], ["Al", "1c", 0.5, 0, 0.3842], ["Al", "1d", 0.5, 0.5, 0.8956]], "relaxed_in": "r²SCAN", "starting_structure": "a calculated one from the Alexandria database"}, "ground_state": {"method": "r²SCAN", "program": "dft", "energy_above_hull_meV_per_atom": 53}, "notes_on_the_results": {"notes": ["By their coarse meshes of k-points, the list's energies can be several meV off.", "The polarisation is averaged over about 0.1 eV, and is negative since it favours the minority spin.", "DFT often gives a metal weak moments that the real one lacks, so this one's may not be real.", "This is the lowest state found from seven collinear starts. The list's distances and energies, per Ba, are from rougher runs with fewer k-points, on the structure relaxed from parallel spins. With the two compared states relaxed and with the full k-points, the best other state lies 4.8 meV per Ba higher. Most of the moment lies outside the spheres of the atoms that count as magnetic, so these energies aren't couplings between those atoms' spins."]}}